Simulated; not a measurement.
{"material": "amorphous Ti₀.₆B₀.₄O₁.₈ on GaN", "family": "amorphous insulators on GaN and silicon carbide", "design": {"channel": "GaN", "host": "Ti", "guest": "B", "share": 0.4, "nitrogen": 0}, "what": "one periodic stack of amorphous Ti₀.₆B₀.₄O₁.₈ and GaN(0001), with two interfaces", "formula": "Ga120Ti24B16H18N120O81", "method": "Quenched from the melt with the learned potential PET-MAD, and partly relaxed in r²SCAN with the channel's inner planes held. The barriers use this stack's line-up, HSE06 edges for the channel, and dielectric-dependent PBE0 edges for the vibrating glass. The channel is two mirrored halves, whose backs are capped with hydrogen and face each other across a gap.", "check_against_measurements": {"summary": "Barriers for holes were compared with 18 photoemission values from three groups, mostly of simple oxides on GaN. A change of insulator within one group's values was 0.63 eV off, against 1.03 eV for predicting no change, but among the metal oxides alone it was hardly better than predicting no change. Barriers for electrons failed the same check (1.6 eV off, no better than no change), and oxynitrides, the interface's own dipole and the other properties are unchecked.", "properties": {"barrier for holes": {"bar": "missed, with an error in a change of 0.63 eV, where 0.5 was allowed and predicting no change gives 1.03", "least_change_taken_as_resolved": "0.65 eV"}}, "failed": {"barrier for electrons": "an error in a change of 1.63 eV, against a bar of 0.50 and 1.60 for predicting no change"}}, "known_limit": "Against 12 measured cases on GaN and SiC, ten of this method's conduction edges were within about 0.8 eV, as often high as low. MgO's was about 3 eV too low, and that of an oxide of Al and Ti 1.5 eV too high. So a change in the barrier for electrons between insulators was no better than predicting none.", "caveats": ["By our own rule, a cell is partly crystallised if its cations' strongest Bragg peak is over half a perfect crystal's. Glassy ones have 0.15 to 0.4 of it, and some lie between.", "The hybrid's gaps of these glasses can miss those of real films by about 2 eV either way. Silica's is 9.9 eV against a measured 8.9 (Afanas'ev and Stesmans, 2000), and MgO's barriers on GaN are 2.3 eV for holes and 0.1 for electrons, against a measured 1.2 and 2.8 (Supardan and colleagues, 2019)."], "against_photoemission": "This very pair wasn't compared. In the check's TiO₂ on GaN, the insulator's conduction edge over the channel's valence edge is 0.53 eV above one group's measured value, and the barrier for holes is 0.34 eV above one group's measured value. This design may miss by another amount.", "quench_ps": 13.8, "partly_crystallised": false, "strongest_bragg_peak_of_the_cations": 0.201, "barriers_ev": {"electrons": 0.836, "holes": 1.648}, "r2scan_gap_at_one_k_point_ev": 2.43, "largest_force_left_ev_angstrom": 0.286, "structure_from_learned_potential": {"lattice_angstrom": [[9.567, 5.524, 0.0], [-9.567, 5.524, 0.0], [0.0, 0.0, 46.061]], "sites_fractional": [["Ga", 0.9969, 0.5009, 0.6085], ["Ga", 0.1598, 0.8278, 0.6117], ["Ga", 0.0037, 0.0002, 0.6072], ["Ga", 0.1626, 0.3312, 0.608], ["Ga", 0.3323, 0.6672, 0.6072], ["Ga", 0.3302, 0.1686, 0.6084], ["Ga", 0.4975, 0.5048, 0.6083], ["Ga", 0.672, 0.8386, 0.6095], ["Ga", 0.4958, 0.9976, 0.6089], ["Ga", 0.6569, 0.3295, 0.6101], ["Ga", 0.8282, 0.6661, 0.6098], ["Ga", 0.8325, 0.1658, 0.6103], ["N", 0.1666, 0.6674, 0.5949], ["N", 0.3268, 0.9977, 0.5966], ["N", 0.1676, 0.1692, 0.5931], ["N", 0.3294, 0.4991, 0.5948], ["N", 0.5028, 0.8338, 0.595], ["N", 0.4961, 0.3377, 0.5948], ["N", 0.6644, 0.6695, 0.5949], ["N", 0.8362, 0.0025, 0.595], ["N", 0.6644, 0.1653, 0.5963], ["N", 0.8251, 0.4969, 0.5961], ["N", 0.9965, 0.8278, 0.5952], ["N", 0.9954, 0.333, 0.5957], ["Ga", 0.1666, 0.6673, 0.5528], ["Ga", 0.3316, 0.9991, 0.5535], ["Ga", 0.1673, 0.1672, 0.5519], ["Ga", 0.3329, 0.4995, 0.5525], ["Ga", 0.501, 0.8335, 0.5528], ["Ga", 0.4996, 0.3341, 0.5528], ["Ga", 0.6668, 0.6673, 0.5528], ["Ga", 0.8337, 0.0004, 0.5528], ["Ga", 0.6668, 0.1667, 0.5534], ["Ga", 0.8316, 0.4996, 0.5534], ["Ga", 0.9998, 0.832, 0.5531], ["Ga", 0.9992, 0.3331, 0.5531], ["N", 0.0, 0.5, 0.5389], ["N", 0.1667, 0.8333, 0.5389], ["N", 0.0, 0.0, 0.5389], ["N", 0.1667, 0.3333, 0.5389], ["N", 0.3333, 0.6667, 0.5389], ["N", 0.3333, 0.1667, 0.5389], ["N", 0.5, 0.5, 0.5389], ["N", 0.6667, 0.8333, 0.5389], ["N", 0.5, 0.0, 0.5389], ["N", 0.6667, 0.3333, 0.5389], ["N", 0.8333, 0.6667, 0.5389], ["N", 0.8333, 0.1667, 0.5389], ["Ga", 0.0, 0.5, 0.4964], ["Ga", 0.1667, 0.8333, 0.4964], ["Ga", 0.0, 0.0, 0.4964], ["Ga", 0.1667, 0.3333, 0.4964], ["Ga", 0.3333, 0.6667, 0.4964], ["Ga", 0.3333, 0.1667, 0.4964], ["Ga", 0.5, 0.5, 0.4964], ["Ga", 0.6667, 0.8333, 0.4964], ["Ga", 0.5, 0.0, 0.4964], ["Ga", 0.6667, 0.3333, 0.4964], ["Ga", 0.8333, 0.6667, 0.4964], ["Ga", 0.8333, 0.1667, 0.4964], ["N", 0.1667, 0.6667, 0.4825], ["N", 0.3333, 1.0, 0.4825], ["N", 0.1667, 0.1667, 0.4825], ["N", 0.3333, 0.5, 0.4825], ["N", 0.5, 0.8333, 0.4825], ["N", 0.5, 0.3333, 0.4825], ["N", 0.6667, 0.6667, 0.4825], ["N", 0.8333, 1.0, 0.4825], ["N", 0.6667, 0.1667, 0.4825], ["N", 0.8333, 0.5, 0.4825], ["N", 0.0, 0.8333, 0.4825], ["N", 1.0, 0.3333, 0.4825], ["Ga", 0.1667, 0.6667, 0.44], ["Ga", 0.3333, 1.0, 0.44], ["Ga", 0.1667, 0.1667, 0.44], ["Ga", 0.3333, 0.5, 0.44], ["Ga", 0.5, 0.8333, 0.44], ["Ga", 0.5, 0.3333, 0.44], ["Ga", 0.6667, 0.6667, 0.44], ["Ga", 0.8333, 1.0, 0.44], ["Ga", 0.6667, 0.1667, 0.44], ["Ga", 0.8333, 0.5, 0.44], ["Ga", 0.0, 0.8333, 0.44], ["Ga", 1.0, 0.3333, 0.44], ["N", 0.0, 0.5, 0.4261], ["N", 0.1667, 0.8333, 0.4261], ["N", 0.0, 0.0, 0.4261], ["N", 0.1667, 0.3333, 0.4261], ["N", 0.3333, 0.6667, 0.4261], ["N", 0.3333, 0.1667, 0.4261], ["N", 0.5, 0.5, 0.4261], ["N", 0.6667, 0.8333, 0.4261], ["N", 0.5, 0.0, 0.4261], ["N", 0.6667, 0.3333, 0.4261], ["N", 0.8333, 0.6667, 0.4261], ["N", 0.8333, 0.1667, 0.4261], ["Ga", 0.0, 0.5, 0.3836], ["Ga", 0.1667, 0.8333, 0.3836], ["Ga", 0.0, 0.0, 0.3836], ["Ga", 0.1667, 0.3333, 0.3836], ["Ga", 0.3333, 0.6667, 0.3836], ["Ga", 0.3333, 0.1667, 0.3836], ["Ga", 0.5, 0.5, 0.3836], ["Ga", 0.6667, 0.8333, 0.3836], ["Ga", 0.5, 0.0, 0.3836], ["Ga", 0.6667, 0.3333, 0.3836], ["Ga", 0.8333, 0.6667, 0.3836], ["Ga", 0.8333, 0.1667, 0.3836], ["N", 0.1667, 0.6667, 0.3697], ["N", 0.3333, 1.0, 0.3697], ["N", 0.1667, 0.1667, 0.3697], ["N", 0.3333, 0.5, 0.3697], ["N", 0.5, 0.8333, 0.3697], ["N", 0.5, 0.3333, 0.3697], ["N", 0.6667, 0.6667, 0.3697], ["N", 0.8333, 1.0, 0.3697], ["N", 0.6667, 0.1667, 0.3697], ["N", 0.8333, 0.5, 0.3697], ["N", 0.0, 0.8333, 0.3697], ["N", 1.0, 0.3333, 0.3697], ["H", 0.3333, 1.0, 0.3476], ["H", 0.1667, 0.1667, 0.3476], ["H", 0.3333, 0.5, 0.3476], ["H", 0.5, 0.8333, 0.3476], ["H", 0.6667, 0.6667, 0.3476], ["H", 0.6667, 0.1667, 0.3476], ["H", 0.8333, 0.5, 0.3476], ["H", 0.0, 0.8333, 0.3476], ["H", 1.0, 0.3333, 0.3476], ["Ga", 0.9974, 0.5006, 0.0012], ["Ga", 0.1634, 0.8339, 0.0019], ["Ga", 0.9976, 0.9983, 0.0], ["Ga", 0.1633, 0.3367, 0.0002], ["Ga", 0.333, 0.6671, 0.0005], ["Ga", 0.3284, 0.1641, 0.9986], ["Ga", 0.4967, 0.4988, 0.0007], ["Ga", 0.664, 0.8303, 0.002], ["Ga", 0.4966, 1.0, 0.0009], ["Ga", 0.6629, 0.3288, 0.9988], ["Ga", 0.831, 0.6652, 0.9993], ["Ga", 0.832, 0.1638, 0.9994], ["N", 0.1673, 0.6674, 0.0146], ["N", 0.3304, 0.0015, 0.0146], ["N", 0.1637, 0.1687, 0.0131], ["N", 0.3312, 0.5009, 0.0146], ["N", 0.4988, 0.8343, 0.0145], ["N", 0.4955, 0.3302, 0.0127], ["N", 0.6648, 0.6629, 0.0146], ["N", 0.8317, 0.9972, 0.0142], ["N", 0.666, 0.1644, 0.0138], ["N", 0.8263, 0.4964, 0.0137], ["N", 0.9967, 0.8319, 0.0146], ["N", 0.9951, 0.3325, 0.0141], ["Ga", 0.1672, 0.6668, 0.0566], ["Ga", 0.3332, 0.0007, 0.0566], ["Ga", 0.1666, 0.167, 0.0558], ["Ga", 0.3331, 0.5003, 0.0565], ["Ga", 0.4998, 0.8336, 0.0566], ["Ga", 0.4995, 0.3326, 0.0556], ["Ga", 0.6669, 0.6659, 0.0565], ["Ga", 0.8336, 0.0, 0.0564], ["Ga", 0.6672, 0.1667, 0.056], ["Ga", 0.8318, 0.4995, 0.056], ["Ga", 0.9992, 0.833, 0.0565], ["Ga", 0.9992, 0.333, 0.0562], ["N", 0.0, 0.5, 0.0703], ["N", 0.1667, 0.8333, 0.0703], ["N", 0.0, 0.0, 0.0703], ["N", 0.1667, 0.3333, 0.0703], ["N", 0.3333, 0.6667, 0.0703], ["N", 0.3333, 0.1667, 0.0703], ["N", 0.5, 0.5, 0.0703], ["N", 0.6667, 0.8333, 0.0703], ["N", 0.5, 0.0, 0.0703], ["N", 0.6667, 0.3333, 0.0703], ["N", 0.8333, 0.6667, 0.0703], ["N", 0.8333, 0.1667, 0.0703], ["Ga", 0.0, 0.5, 0.1128], ["Ga", 0.1667, 0.8333, 0.1128], ["Ga", 0.0, 0.0, 0.1128], ["Ga", 0.1667, 0.3333, 0.1128], ["Ga", 0.3333, 0.6667, 0.1128], ["Ga", 0.3333, 0.1667, 0.1128], ["Ga", 0.5, 0.5, 0.1128], ["Ga", 0.6667, 0.8333, 0.1128], ["Ga", 0.5, 0.0, 0.1128], ["Ga", 0.6667, 0.3333, 0.1128], ["Ga", 0.8333, 0.6667, 0.1128], ["Ga", 0.8333, 0.1667, 0.1128], ["N", 0.1667, 0.6667, 0.1267], ["N", 0.3333, 1.0, 0.1267], ["N", 0.1667, 0.1667, 0.1267], ["N", 0.3333, 0.5, 0.1267], ["N", 0.5, 0.8333, 0.1267], ["N", 0.5, 0.3333, 0.1267], ["N", 0.6667, 0.6667, 0.1267], ["N", 0.8333, 1.0, 0.1267], ["N", 0.6667, 0.1667, 0.1267], ["N", 0.8333, 0.5, 0.1267], ["N", 0.0, 0.8333, 0.1267], ["N", 1.0, 0.3333, 0.1267], ["Ga", 0.1667, 0.6667, 0.1692], ["Ga", 0.3333, 1.0, 0.1692], ["Ga", 0.1667, 0.1667, 0.1692], ["Ga", 0.3333, 0.5, 0.1692], ["Ga", 0.5, 0.8333, 0.1692], ["Ga", 0.5, 0.3333, 0.1692], ["Ga", 0.6667, 0.6667, 0.1692], ["Ga", 0.8333, 1.0, 0.1692], ["Ga", 0.6667, 0.1667, 0.1692], ["Ga", 0.8333, 0.5, 0.1692], ["Ga", 0.0, 0.8333, 0.1692], ["Ga", 1.0, 0.3333, 0.1692], ["N", 0.0, 0.5, 0.1831], ["N", 0.1667, 0.8333, 0.1831], ["N", 0.0, 0.0, 0.1831], ["N", 0.1667, 0.3333, 0.1831], ["N", 0.3333, 0.6667, 0.1831], ["N", 0.3333, 0.1667, 0.1831], ["N", 0.5, 0.5, 0.1831], ["N", 0.6667, 0.8333, 0.1831], ["N", 0.5, 0.0, 0.1831], ["N", 0.6667, 0.3333, 0.1831], ["N", 0.8333, 0.6667, 0.1831], ["N", 0.8333, 0.1667, 0.1831], ["Ga", 0.0, 0.5, 0.2255], ["Ga", 0.1667, 0.8333, 0.2255], ["Ga", 0.0, 0.0, 0.2255], ["Ga", 0.1667, 0.3333, 0.2255], ["Ga", 0.3333, 0.6667, 0.2255], ["Ga", 0.3333, 0.1667, 0.2255], ["Ga", 0.5, 0.5, 0.2255], ["Ga", 0.6667, 0.8333, 0.2255], ["Ga", 0.5, 0.0, 0.2255], ["Ga", 0.6667, 0.3333, 0.2255], ["Ga", 0.8333, 0.6667, 0.2255], ["Ga", 0.8333, 0.1667, 0.2255], ["N", 0.1667, 0.6667, 0.2394], ["N", 0.3333, 1.0, 0.2394], ["N", 0.1667, 0.1667, 0.2394], ["N", 0.3333, 0.5, 0.2394], ["N", 0.5, 0.8333, 0.2394], ["N", 0.5, 0.3333, 0.2394], ["N", 0.6667, 0.6667, 0.2394], ["N", 0.8333, 1.0, 0.2394], ["N", 0.6667, 0.1667, 0.2394], ["N", 0.8333, 0.5, 0.2394], ["N", 0.0, 0.8333, 0.2394], ["N", 1.0, 0.3333, 0.2394], ["H", 0.3333, 1.0, 0.2616], ["H", 0.1667, 0.1667, 0.2616], ["H", 0.3333, 0.5, 0.2616], ["H", 0.5, 0.8333, 0.2616], ["H", 0.6667, 0.6667, 0.2616], ["H", 0.6667, 0.1667, 0.2616], ["H", 0.8333, 0.5, 0.2616], ["H", 0.0, 0.8333, 0.2616], ["H", 1.0, 0.3333, 0.2616], ["O", 0.6309, 0.404, 0.759], ["O", 0.3051, 0.077, 0.7955], ["O", 0.8275, 0.1365, 0.6503], ["Ti", 0.7885, 0.0079, 0.6766], ["B", 0.944, 0.4451, 0.8947], ["Ti", 0.9742, 0.6932, 0.771], ["O", 0.9449, 0.2252, 0.7754], ["O", 0.1355, 0.6252, 0.8181], ["Ti", 0.7406, 0.4598, 0.7269], ["O", 0.7669, 0.8413, 0.7032], ["O", 0.6184, 0.9899, 0.6948], ["O", 0.3513, 0.1338, 0.845], ["B", 0.8335, 0.1913, 0.7568], ["B", 0.4269, 0.8688, 0.8886], ["O", 0.8883, 0.5058, 0.7535], ["O", 0.6489, 0.6895, 0.9156], ["O", 0.1014, 0.769, 0.7419], ["Ti", 0.6393, 0.1217, 0.7245], ["O", 0.4872, 0.0405, 0.7496], ["O", 0.6031, 0.9682, 0.8009], ["O", 0.3732, 0.6093, 0.8109], ["O", 0.4796, 0.5145, 0.9611], ["O", 0.4595, 0.9507, 0.6473], ["O", 0.1851, 0.2301, 0.7714], ["Ti", 0.1541, 0.3681, 0.9242], ["O", 0.0974, 0.9558, 0.7006], ["O", 0.7026, 0.1196, 0.9216], ["B", 0.4419, 0.6238, 0.6606], ["B", 0.8957, 0.9566, 0.8313], ["B", 0.0161, 0.0058, 0.7111], ["O", 0.5967, 0.293, 0.6478], ["O", 0.4967, 0.691, 0.6861], ["O", 0.9815, 0.0847, 0.6928], ["Ti", 0.9822, 0.6497, 0.9373], ["O", 0.166, 0.8371, 0.9614], ["O", 0.1629, 0.3807, 0.9618], ["Ti", 0.502, 0.6528, 0.9396], ["Ti", 0.7395, 0.3825, 0.7869], ["B", 0.9891, 0.3278, 0.7989], ["O", 0.6963, 0.2902, 0.7104], ["O", 0.6353, 0.2863, 0.9598], ["O", 0.9254, 0.4352, 0.8651], ["Ti", 0.3764, 0.0641, 0.8786], ["Ti", 0.1505, 0.0582, 0.935], ["B", 0.0379, 0.6391, 0.6614], ["O", 0.3479, 0.4934, 0.7606], ["O", 0.0999, 0.844, 0.7959], ["O", 0.4061, 0.898, 0.8613], ["O", 0.8906, 0.5131, 0.9102], ["O", 0.9023, 0.3719, 0.8072], ["O", 0.1637, 0.7121, 0.9167], ["O", 0.5045, 0.5531, 0.6491], ["O", 0.7021, 0.8581, 0.6505], ["Ti", 0.1368, 0.8104, 0.704], ["Ti", 0.3156, 0.7098, 0.8287], ["O", 0.2002, 0.9991, 0.8951], ["O", 0.3158, 0.8403, 0.6991], ["Ti", 0.8011, 0.82, 0.9349], ["O", 0.296, 0.1411, 0.9584], ["O", 0.8136, 0.1257, 0.7313], ["O", 0.445, 0.762, 0.8995], ["O", 0.3451, 0.199, 0.6491], ["Ti", 0.4469, 0.8441, 0.6764], ["Ti", 0.5643, 0.1478, 0.9344], ["O", 0.4676, 0.9952, 0.9611], ["B", 0.4567, 0.5425, 0.7419], ["Ti", 0.6897, 0.6812, 0.6764], ["Ti", 0.5103, 0.0573, 0.7887], ["B", 0.4797, 0.2696, 0.6617], ["O", 0.337, 0.8884, 0.8039], ["O", 0.3615, 0.3086, 0.8133], ["O", 0.3576, 0.6996, 0.9597], ["O", 0.7268, 0.5873, 0.7043], ["O", 0.1425, 0.2009, 0.9175], ["O", 0.1623, 0.3121, 0.6475], ["Ti", 0.2902, 0.4101, 0.7953], ["Ti", 0.9663, 0.5548, 0.8351], ["O", 0.7309, 0.218, 0.7645], ["O", 0.0021, 0.9826, 0.9599], ["O", 0.7662, 0.9303, 0.7744], ["O", 0.8378, 0.7226, 0.7598], ["O", 0.9985, 0.5436, 0.9632], ["B", 0.3416, 0.1784, 0.8178], ["O", 0.0097, 0.6372, 0.6909], ["O", 0.0181, 0.3886, 0.9071], ["O", 0.9312, 0.9232, 0.8571], ["O", 0.4589, 0.4646, 0.7196], ["O", 0.7583, 0.9184, 0.8261], ["O", 0.9892, 0.5176, 0.6474], ["O", 0.8533, 0.1461, 0.9609], ["O", 0.9979, 0.0334, 0.8116], ["B", 0.7068, 0.9357, 0.8003], ["O", 0.8464, 0.687, 0.9593], ["O", 0.571, 0.6745, 0.7463], ["O", 0.4983, 0.2016, 0.9004], ["O", 0.8446, 0.5603, 0.8067], ["O", 0.0605, 0.0194, 0.6444], ["B", 0.2378, 0.9287, 0.799], ["O", 0.3309, 0.5269, 0.9099], ["Ti", 0.751, 0.8084, 0.7436], ["Ti", 0.0225, 0.0931, 0.774], ["B", 0.7922, 0.0844, 0.9355], ["O", 0.3548, 0.6638, 0.6478], ["O", 0.4124, 0.9494, 0.9097], ["B", 0.3937, 0.3425, 0.7041], ["O", 0.9515, 0.8116, 0.9131], ["O", 0.1244, 0.774, 0.6508], ["O", 0.6534, 0.7998, 0.9623], ["O", 0.8148, 0.9846, 0.9225], ["O", 0.2866, 0.6105, 0.8641], ["O", 0.4895, 0.3186, 0.6894], ["O", 0.0127, 0.7148, 0.8574], ["B", 0.3477, 0.6258, 0.8895], ["Ti", 0.2988, 0.8149, 0.9416], ["O", 0.7979, 0.6745, 0.6491], ["Ti", 0.0253, 0.8575, 0.8773], ["Ti", 0.1551, 0.1719, 0.6669], ["O", 0.2564, 0.2588, 0.7015], ["O", 0.5928, 0.2321, 0.8058], ["O", 0.116, 0.3656, 0.8094], ["O", 0.9739, 0.9854, 0.7399]]}, "structure_after_r2scan": {"lattice_angstrom": [[9.567, 5.524, 0.0], [-9.567, 5.524, 0.0], [0.0, 0.0, 46.061]], "sites_fractional": [["Ga", 0.9997, 0.5037, 0.6093], ["Ga", 0.1651, 0.8298, 0.6115], ["Ga", 0.0011, 0.0016, 0.6086], ["Ga", 0.1662, 0.3342, 0.6081], ["Ga", 0.3381, 0.6696, 0.6082], ["Ga", 0.3359, 0.1708, 0.6085], ["Ga", 0.5014, 0.5067, 0.6086], ["Ga", 0.674, 0.8395, 0.6081], ["Ga", 0.5023, 0.0003, 0.6085], ["Ga", 0.6599, 0.3302, 0.6096], ["Ga", 0.8313, 0.6685, 0.6092], ["Ga", 0.8354, 0.168, 0.6095], ["N", 0.1708, 0.669, 0.5955], ["N", 0.3317, 0.9997, 0.5969], ["N", 0.1689, 0.1678, 0.5947], ["N", 0.3329, 0.501, 0.5949], ["N", 0.5046, 0.8349, 0.5944], ["N", 0.4985, 0.3391, 0.5948], ["N", 0.6673, 0.6701, 0.5944], ["N", 0.8378, 0.0047, 0.5939], ["N", 0.6686, 0.1682, 0.5955], ["N", 0.8286, 0.4987, 0.5961], ["N", 0.002, 0.8336, 0.596], ["N", 0.0001, 0.337, 0.5958], ["Ga", 0.1674, 0.6674, 0.5531], ["Ga", 0.3324, 0.9993, 0.5535], ["Ga", 0.1669, 0.1666, 0.5526], ["Ga", 0.3335, 0.5002, 0.5527], ["Ga", 0.501, 0.8335, 0.5525], ["Ga", 0.4999, 0.3345, 0.5527], ["Ga", 0.6669, 0.6672, 0.5525], ["Ga", 0.8338, 0.0006, 0.5523], ["Ga", 0.6674, 0.167, 0.5531], ["Ga", 0.8322, 0.4997, 0.5534], ["Ga", 0.0005, 0.8333, 0.5534], ["Ga", 0.9997, 0.3338, 0.5531], ["N", 0.0, 0.5, 0.5389], ["N", 0.1667, 0.8333, 0.5389], ["N", 0.0, 0.0, 0.5389], ["N", 0.1667, 0.3333, 0.5389], ["N", 0.3333, 0.6667, 0.5389], ["N", 0.3333, 0.1667, 0.5389], ["N", 0.5, 0.5, 0.5389], ["N", 0.6667, 0.8333, 0.5389], ["N", 0.5, 0.0, 0.5389], ["N", 0.6667, 0.3333, 0.5389], ["N", 0.8333, 0.6667, 0.5389], ["N", 0.8333, 0.1667, 0.5389], ["Ga", 0.0, 0.5, 0.4964], ["Ga", 0.1667, 0.8333, 0.4964], ["Ga", 0.0, 0.0, 0.4964], ["Ga", 0.1667, 0.3333, 0.4964], ["Ga", 0.3333, 0.6667, 0.4964], ["Ga", 0.3333, 0.1667, 0.4964], ["Ga", 0.5, 0.5, 0.4964], ["Ga", 0.6667, 0.8333, 0.4964], ["Ga", 0.5, 0.0, 0.4964], ["Ga", 0.6667, 0.3333, 0.4964], ["Ga", 0.8333, 0.6667, 0.4964], ["Ga", 0.8333, 0.1667, 0.4964], ["N", 0.1667, 0.6667, 0.4825], ["N", 0.3333, 1.0, 0.4825], ["N", 0.1667, 0.1667, 0.4825], ["N", 0.3333, 0.5, 0.4825], ["N", 0.5, 0.8333, 0.4825], ["N", 0.5, 0.3333, 0.4825], ["N", 0.6667, 0.6667, 0.4825], ["N", 0.8333, 1.0, 0.4825], ["N", 0.6667, 0.1667, 0.4825], ["N", 0.8333, 0.5, 0.4825], ["N", 0.0, 0.8333, 0.4825], ["N", 1.0, 0.3333, 0.4825], ["Ga", 0.1667, 0.6667, 0.44], ["Ga", 0.3333, 1.0, 0.44], ["Ga", 0.1667, 0.1667, 0.44], ["Ga", 0.3333, 0.5, 0.44], ["Ga", 0.5, 0.8333, 0.44], ["Ga", 0.5, 0.3333, 0.44], ["Ga", 0.6667, 0.6667, 0.44], ["Ga", 0.8333, 1.0, 0.44], ["Ga", 0.6667, 0.1667, 0.44], ["Ga", 0.8333, 0.5, 0.44], ["Ga", 0.0, 0.8333, 0.44], ["Ga", 1.0, 0.3333, 0.44], ["N", 0.0, 0.5, 0.4261], ["N", 0.1667, 0.8333, 0.4261], ["N", 0.0, 0.0, 0.4261], ["N", 0.1667, 0.3333, 0.4261], ["N", 0.3333, 0.6667, 0.4261], ["N", 0.3333, 0.1667, 0.4261], ["N", 0.5, 0.5, 0.4261], ["N", 0.6667, 0.8333, 0.4261], ["N", 0.5, 0.0, 0.4261], ["N", 0.6667, 0.3333, 0.4261], ["N", 0.8333, 0.6667, 0.4261], ["N", 0.8333, 0.1667, 0.4261], ["Ga", 0.0, 0.5, 0.3836], ["Ga", 0.1667, 0.8333, 0.3836], ["Ga", 0.0, 0.0, 0.3836], ["Ga", 0.1667, 0.3333, 0.3836], ["Ga", 0.3333, 0.6667, 0.3836], ["Ga", 0.3333, 0.1667, 0.3836], ["Ga", 0.5, 0.5, 0.3836], ["Ga", 0.6667, 0.8333, 0.3836], ["Ga", 0.5, 0.0, 0.3836], ["Ga", 0.6667, 0.3333, 0.3836], ["Ga", 0.8333, 0.6667, 0.3836], ["Ga", 0.8333, 0.1667, 0.3836], ["N", 0.1667, 0.6667, 0.3697], ["N", 0.3333, 1.0, 0.3697], ["N", 0.1667, 0.1667, 0.3697], ["N", 0.3333, 0.5, 0.3697], ["N", 0.5, 0.8333, 0.3697], ["N", 0.5, 0.3333, 0.3697], ["N", 0.6667, 0.6667, 0.3697], ["N", 0.8333, 1.0, 0.3697], ["N", 0.6667, 0.1667, 0.3697], ["N", 0.8333, 0.5, 0.3697], ["N", 0.0, 0.8333, 0.3697], ["N", 1.0, 0.3333, 0.3697], ["H", 0.3333, 1.0, 0.3476], ["H", 0.1667, 0.1667, 0.3476], ["H", 0.3333, 0.5, 0.3476], ["H", 0.5, 0.8333, 0.3476], ["H", 0.6667, 0.6667, 0.3476], ["H", 0.6667, 0.1667, 0.3476], ["H", 0.8333, 0.5, 0.3476], ["H", 0.0, 0.8333, 0.3476], ["H", 1.0, 0.3333, 0.3476], ["Ga", 0.9992, 0.5001, 0.001], ["Ga", 0.1656, 0.833, 0.0017], ["Ga", 0.9991, 0.9977, 0.0001], ["Ga", 0.1649, 0.336, 0.9997], ["Ga", 0.3351, 0.6665, 0.0001], ["Ga", 0.3285, 0.1627, 0.9984], ["Ga", 0.4986, 0.4978, 0.0006], ["Ga", 0.6659, 0.8293, 0.0016], ["Ga", 0.4982, 0.9998, 0.0009], ["Ga", 0.6653, 0.3285, 0.999], ["Ga", 0.8336, 0.6648, 0.9992], ["Ga", 0.8342, 0.1627, 0.9994], ["N", 0.1695, 0.6669, 0.0143], ["N", 0.332, 0.0009, 0.0145], ["N", 0.165, 0.1681, 0.013], ["N", 0.3329, 0.5004, 0.0142], ["N", 0.5008, 0.8337, 0.0141], ["N", 0.4968, 0.3288, 0.0125], ["N", 0.6667, 0.6622, 0.0143], ["N", 0.8328, 0.9958, 0.0143], ["N", 0.6679, 0.1637, 0.0137], ["N", 0.8289, 0.4965, 0.0136], ["N", 0.9991, 0.8313, 0.0145], ["N", 0.9972, 0.3321, 0.0138], ["Ga", 0.1675, 0.6668, 0.0565], ["Ga", 0.3332, 0.0006, 0.0565], ["Ga", 0.1667, 0.167, 0.0558], ["Ga", 0.3331, 0.5002, 0.0564], ["Ga", 0.5001, 0.8335, 0.0565], ["Ga", 0.4995, 0.3323, 0.0556], ["Ga", 0.6672, 0.6659, 0.0564], ["Ga", 0.8335, 0.9997, 0.0564], ["Ga", 0.6673, 0.1665, 0.0561], ["Ga", 0.8322, 0.4996, 0.056], ["Ga", 0.9995, 0.8329, 0.0565], ["Ga", 0.9995, 0.333, 0.0561], ["N", 0.0, 0.5, 0.0703], ["N", 0.1667, 0.8333, 0.0703], ["N", 0.0, 0.0, 0.0703], ["N", 0.1667, 0.3333, 0.0703], ["N", 0.3333, 0.6667, 0.0703], ["N", 0.3333, 0.1667, 0.0703], ["N", 0.5, 0.5, 0.0703], ["N", 0.6667, 0.8333, 0.0703], ["N", 0.5, 0.0, 0.0703], ["N", 0.6667, 0.3333, 0.0703], ["N", 0.8333, 0.6667, 0.0703], ["N", 0.8333, 0.1667, 0.0703], ["Ga", 0.0, 0.5, 0.1128], ["Ga", 0.1667, 0.8333, 0.1128], ["Ga", 0.0, 0.0, 0.1128], ["Ga", 0.1667, 0.3333, 0.1128], ["Ga", 0.3333, 0.6667, 0.1128], ["Ga", 0.3333, 0.1667, 0.1128], ["Ga", 0.5, 0.5, 0.1128], ["Ga", 0.6667, 0.8333, 0.1128], ["Ga", 0.5, 0.0, 0.1128], ["Ga", 0.6667, 0.3333, 0.1128], ["Ga", 0.8333, 0.6667, 0.1128], ["Ga", 0.8333, 0.1667, 0.1128], ["N", 0.1667, 0.6667, 0.1267], ["N", 0.3333, 1.0, 0.1267], ["N", 0.1667, 0.1667, 0.1267], ["N", 0.3333, 0.5, 0.1267], ["N", 0.5, 0.8333, 0.1267], ["N", 0.5, 0.3333, 0.1267], ["N", 0.6667, 0.6667, 0.1267], ["N", 0.8333, 1.0, 0.1267], ["N", 0.6667, 0.1667, 0.1267], ["N", 0.8333, 0.5, 0.1267], ["N", 0.0, 0.8333, 0.1267], ["N", 1.0, 0.3333, 0.1267], ["Ga", 0.1667, 0.6667, 0.1692], ["Ga", 0.3333, 1.0, 0.1692], ["Ga", 0.1667, 0.1667, 0.1692], ["Ga", 0.3333, 0.5, 0.1692], ["Ga", 0.5, 0.8333, 0.1692], ["Ga", 0.5, 0.3333, 0.1692], ["Ga", 0.6667, 0.6667, 0.1692], ["Ga", 0.8333, 1.0, 0.1692], ["Ga", 0.6667, 0.1667, 0.1692], ["Ga", 0.8333, 0.5, 0.1692], ["Ga", 0.0, 0.8333, 0.1692], ["Ga", 1.0, 0.3333, 0.1692], ["N", 0.0, 0.5, 0.1831], ["N", 0.1667, 0.8333, 0.1831], ["N", 0.0, 0.0, 0.1831], ["N", 0.1667, 0.3333, 0.1831], ["N", 0.3333, 0.6667, 0.1831], ["N", 0.3333, 0.1667, 0.1831], ["N", 0.5, 0.5, 0.1831], ["N", 0.6667, 0.8333, 0.1831], ["N", 0.5, 0.0, 0.1831], ["N", 0.6667, 0.3333, 0.1831], ["N", 0.8333, 0.6667, 0.1831], ["N", 0.8333, 0.1667, 0.1831], ["Ga", 0.0, 0.5, 0.2255], ["Ga", 0.1667, 0.8333, 0.2255], ["Ga", 0.0, 0.0, 0.2255], ["Ga", 0.1667, 0.3333, 0.2255], ["Ga", 0.3333, 0.6667, 0.2255], ["Ga", 0.3333, 0.1667, 0.2255], ["Ga", 0.5, 0.5, 0.2255], ["Ga", 0.6667, 0.8333, 0.2255], ["Ga", 0.5, 0.0, 0.2255], ["Ga", 0.6667, 0.3333, 0.2255], ["Ga", 0.8333, 0.6667, 0.2255], ["Ga", 0.8333, 0.1667, 0.2255], ["N", 0.1667, 0.6667, 0.2394], ["N", 0.3333, 1.0, 0.2394], ["N", 0.1667, 0.1667, 0.2394], ["N", 0.3333, 0.5, 0.2394], ["N", 0.5, 0.8333, 0.2394], ["N", 0.5, 0.3333, 0.2394], ["N", 0.6667, 0.6667, 0.2394], ["N", 0.8333, 1.0, 0.2394], ["N", 0.6667, 0.1667, 0.2394], ["N", 0.8333, 0.5, 0.2394], ["N", 0.0, 0.8333, 0.2394], ["N", 1.0, 0.3333, 0.2394], ["H", 0.3333, 1.0, 0.2616], ["H", 0.1667, 0.1667, 0.2616], ["H", 0.3333, 0.5, 0.2616], ["H", 0.5, 0.8333, 0.2616], ["H", 0.6667, 0.6667, 0.2616], ["H", 0.6667, 0.1667, 0.2616], ["H", 0.8333, 0.5, 0.2616], ["H", 0.0, 0.8333, 0.2616], ["H", 1.0, 0.3333, 0.2616], ["O", 0.7021, 0.4176, 0.7504], ["O", 0.3656, 0.1025, 0.7945], ["O", 0.8476, 0.149, 0.649], ["Ti", 0.8464, 0.013, 0.6693], ["B", 0.9618, 0.4511, 0.8927], ["Ti", 0.016, 0.7157, 0.7667], ["O", 0.9784, 0.2052, 0.7795], ["O", 0.1675, 0.6433, 0.8156], ["Ti", 0.8212, 0.4813, 0.719], ["O", 0.8122, 0.8498, 0.7006], ["O", 0.6652, 0.0032, 0.6937], ["O", 0.3995, 0.1403, 0.8447], ["B", 0.8768, 0.1767, 0.7586], ["B", 0.4428, 0.8582, 0.8878], ["O", 0.9615, 0.5435, 0.7499], ["O", 0.6605, 0.6842, 0.9158], ["O", 0.1524, 0.8077, 0.7389], ["Ti", 0.7006, 0.1388, 0.7218], ["O", 0.5522, 0.0724, 0.7471], ["O", 0.6564, 0.9854, 0.7957], ["O", 0.4093, 0.6195, 0.8122], ["O", 0.485, 0.5109, 0.9609], ["O", 0.4939, 0.968, 0.6472], ["O", 0.2243, 0.2322, 0.7755], ["Ti", 0.159, 0.3588, 0.9232], ["O", 0.1449, 0.9938, 0.6988], ["O", 0.7146, 0.1206, 0.9215], ["B", 0.4636, 0.6333, 0.6606], ["B", 0.9342, 0.988, 0.8372], ["B", 0.0615, 0.0337, 0.7132], ["O", 0.5939, 0.2839, 0.6466], ["O", 0.5267, 0.7039, 0.6855], ["O", 0.0184, 0.1142, 0.6976], ["Ti", 0.9927, 0.6497, 0.9373], ["O", 0.1713, 0.8319, 0.9611], ["O", 0.1681, 0.3721, 0.9608], ["Ti", 0.511, 0.6485, 0.9388], ["Ti", 0.7997, 0.3985, 0.78], ["B", 0.0308, 0.3291, 0.7981], ["O", 0.7684, 0.3069, 0.7039], ["O", 0.6463, 0.2885, 0.9599], ["O", 0.9495, 0.4453, 0.863], ["Ti", 0.3959, 0.0602, 0.879], ["Ti", 0.1494, 0.0472, 0.9347], ["B", 0.0496, 0.6514, 0.6624], ["O", 0.4312, 0.4976, 0.7647], ["O", 0.1434, 0.8893, 0.7915], ["O", 0.4251, 0.8872, 0.8602], ["O", 0.9097, 0.5215, 0.9081], ["O", 0.9475, 0.382, 0.8042], ["O", 0.1754, 0.7146, 0.9159], ["O", 0.5135, 0.5514, 0.6491], ["O", 0.7122, 0.8614, 0.6481], ["Ti", 0.1765, 0.8374, 0.7012], ["Ti", 0.3425, 0.7138, 0.8288], ["O", 0.2182, 0.9968, 0.8936], ["O", 0.351, 0.8584, 0.6971], ["Ti", 0.8111, 0.8184, 0.935], ["O", 0.2932, 0.1333, 0.9584], ["O", 0.8189, 0.0679, 0.7396], ["O", 0.4562, 0.7487, 0.8985], ["O", 0.3438, 0.1938, 0.65], ["Ti", 0.4934, 0.8674, 0.6765], ["Ti", 0.5775, 0.1485, 0.9351], ["O", 0.4724, 0.9959, 0.9609], ["B", 0.5166, 0.5618, 0.7418], ["Ti", 0.7113, 0.6845, 0.6774], ["Ti", 0.5502, 0.0645, 0.7864], ["B", 0.4827, 0.2622, 0.6622], ["O", 0.3703, 0.8984, 0.8009], ["O", 0.4151, 0.3255, 0.8158], ["O", 0.3639, 0.6978, 0.9591], ["O", 0.7528, 0.5757, 0.6995], ["O", 0.1411, 0.188, 0.9164], ["O", 0.1752, 0.3225, 0.6478], ["Ti", 0.3384, 0.4185, 0.797], ["Ti", 0.9962, 0.5627, 0.832], ["O", 0.8265, 0.2645, 0.7553], ["O", 0.0028, 0.9773, 0.9602], ["O", 0.8267, 0.9196, 0.782], ["O", 0.8785, 0.7369, 0.7527], ["O", 0.0034, 0.5383, 0.9626], ["B", 0.3958, 0.1947, 0.8183], ["O", 0.0302, 0.6534, 0.6924], ["O", 0.0278, 0.3873, 0.906], ["O", 0.9516, 0.9326, 0.8623], ["O", 0.4996, 0.4883, 0.717], ["O", 0.8043, 0.969, 0.8307], ["O", 0.9962, 0.5302, 0.6482], ["O", 0.8585, 0.1399, 0.9613], ["O", 0.047, 0.0624, 0.8198], ["B", 0.76, 0.9561, 0.8024], ["O", 0.853, 0.6837, 0.9592], ["O", 0.62, 0.7002, 0.7438], ["O", 0.5062, 0.1964, 0.9022], ["O", 0.8872, 0.574, 0.8017], ["O", 0.0092, 0.0257, 0.6484], ["B", 0.2826, 0.9522, 0.7963], ["O", 0.336, 0.5156, 0.9094], ["Ti", 0.7986, 0.8428, 0.7429], ["Ti", 0.0752, 0.0793, 0.7802], ["B", 0.8008, 0.0815, 0.9355], ["O", 0.3791, 0.6776, 0.6481], ["O", 0.4303, 0.9409, 0.9086], ["B", 0.4233, 0.3614, 0.7035], ["O", 0.9738, 0.8196, 0.9149], ["O", 0.138, 0.787, 0.6516], ["O", 0.6592, 0.7974, 0.9617], ["O", 0.8224, 0.9814, 0.9223], ["O", 0.2926, 0.6004, 0.8633], ["O", 0.4998, 0.3088, 0.6902], ["O", 0.0325, 0.7221, 0.8546], ["B", 0.3541, 0.6134, 0.8885], ["Ti", 0.3086, 0.8147, 0.9413], ["O", 0.8151, 0.6845, 0.6483], ["Ti", 0.043, 0.8539, 0.8779], ["Ti", 0.1738, 0.1918, 0.669], ["O", 0.2842, 0.2977, 0.6999], ["O", 0.6514, 0.244, 0.7985], ["O", 0.1617, 0.3825, 0.8078], ["O", 0.0229, 0.0025, 0.7417]]}, "definitions": "The barrier for holes is the channel's valence edge less the insulator's, and that for electrons is the insulator's conduction edge less the channel's. By our own rule, the glass's valence edge passes over one filled level for every 20 anions, which in oxides usually puts it 0.2 to 0.7 eV under the highest, and with nitrogen can put it further. Its conduction edge passes over up to as many empty levels that are spread over fewer than ten atoms.", "run_times": ["r²SCAN and HSE06 on the channel's crystal (4 atoms): 11 s on 16 vCPUs (Intel Xeon).", "melt, quench and vibrations of the glass with PET-MAD, 6 runs (112 atoms): 1,179 to 2,327 s each on 4 vCPUs (AMD EPYC, Intel Xeon).", "r²SCAN relaxation of the glass in the DFT code, 6 runs (112 atoms): 218 to 705 s each on 16 vCPUs (AMD EPYC, Intel Xeon).", "levels of the glass in the DFT code, once with HSE06 and twice with dielectric-dependent PBE0, 6 runs (112 atoms): 315 to 599 s each on 16 vCPUs (AMD EPYC).", "melt and quench of the insulator on the channel with PET-MAD, 10 runs (289 atoms): 810 to 5,289 s each on 16 vCPUs (AMD EPYC, Intel Xeon).", "r²SCAN relaxation of the stack in the DFT code, 10 runs (379 atoms): 434 to 1,905 s each on 16 vCPUs (Intel Xeon)."]}